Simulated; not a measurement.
{"formula": "NiCu3", "space_group": "I4/mmm", "property": "electric field gradients and quadrupole couplings", "method": {"name": "r²SCAN", "program": "our DFT code", "known_error": "In our tests on 74 crystals, 83 quadrupole couplings of various elements lay typically 10% from the measured ones, and within 25% four times in five, though small ones can be far off."}, "notes": ["The gradients are for atoms at rest. Vzz is the tensor's principal value of largest size. A coupling is the size of eQVzz/h, for the isotope's tabulated quadrupole moment Q (Stone, IAEA, INDC(NDS)-0833, 2021). A site's number counts its element's sites in the structure's order.", "The gradient at Ni is less sure than the known error says. In our repeats of gradients over 0.3 × 10²¹ V/m² that passed our other checks, our DFT code's and VASP's sizes differed by over a quarter at 17 of 48 sites of Ni and 12 of 44 of Ir, against 4% of all others."], "caution": "Some of these results are doubtful; see the notes after them.", "structure": {"cell": {"a": 3.573, "c": 6.974}, "sites": [["Ni", "2a", 0, 0, 0], ["Cu", "2b", 0, 0, 0.5], ["Cu", "4d", 0, 0.5, 0.25]], "relaxed_in": "r²SCAN", "starting_structure": "a calculated one from the Alexandria database"}, "values": {"sites": {"Ni": {"Vzz_1e21_V_per_m2": -0.28, "asymmetry": 0.0, "isotope": "61Ni", "quadrupole_coupling_size_MHz": 1.11, "highest_NQR_line_MHz": 0.557}, "Cu1": {"Vzz_1e21_V_per_m2": 1.72, "asymmetry": 0.0, "Vzz_axis": "along c", "isotope": "63Cu", "quadrupole_coupling_size_MHz": 9.17, "highest_NQR_line_MHz": 4.59}, "Cu2": {"Vzz_1e21_V_per_m2": -0.58, "asymmetry": 0.0, "Vzz_axis": "along c", "isotope": "63Cu", "quadrupole_coupling_size_MHz": 3.09, "highest_NQR_line_MHz": 1.54}}}, "ground_state": {"method": "r²SCAN", "program": "our DFT code", "energy_above_hull_meV_per_atom": 30, "magnetic_order": "none"}, "notes_on_the_results": {"notes": ["By Löwdin's projections, Cu1's d orbitals hold 9.78 electrons, and dxy + dx²−y² − (dxz + dyz)/2 − dz² is 0.00, with z along the axis of Vzz; Cu2's d orbitals hold 9.78 electrons, and dxy + dx²−y² − (dxz + dyz)/2 − dz² is +0.01, with z along the axis of Vzz. These counts move charge from anions to cations, so they compare only between sites with like neighbours, and to about 0.03 electron. A positive imbalance makes Vzz more positive, but uneven p orbitals, which aren't counted, often outweigh it.", "At Ni, a coarser mesh of k-points may change the gradient by up to a quarter, or by 0.04 × 10²¹ V/m² where it is small."]}, "run_times": {"this_property": ["Our DFT code, r²SCAN single point with electric field gradients (4 atoms, 23,328 k-points): 15 s on 16 vCPUs (AMD EPYC).", "Our DFT code, r²SCAN single point with electric field gradients (4 atoms, 9,216 k-points): 50 s on 4 vCPUs (Intel Xeon).", "Our DFT code, r²SCAN single point (4 atoms, 4,800 k-points): 23 s on 4 vCPUs (AMD EPYC).", "Together these used 8.9 vCPU-minutes."]}}